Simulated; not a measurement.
{"formula": "YTa7O19", "space_group": "P-6c2", "property": "electronic permittivity and Born charges", "method": {"name": "HSE06 perturbation theory, with the ions held, on the structure from r²SCAN", "program": "dft", "known_error": "In our tests of HSE06 on 19 crystals without moments, the electronic permittivity was typically 2% from the measured one, and at worst 35% too low."}, "notes": ["The indices and the reflectance, at normal incidence, hold well below the gap and above the vibrations, and the polarisability is by Clausius and Mossotti's relation. A single permittivity is a mean over directions, and the single index and the reflectance follow from the mean electronic permittivity. The principal indices are listed lowest first, and the birefringence is their spread.", "Tensors have x along a and y in the plane of a and b, and a Born tensor is that of the atom at its site's listed position, with a row for each direction of the field. An element's sites are numbered in the structure's order.", "The structure's stability wasn't tested in HSE06.", "The values leave out spin–orbit coupling.", "The remaining notes are on the crystal's structure and ground state.", "In a wide-gap oxide of Ti, V, Nb, Ta, Mo or W, the gap in r²SCAN is typically 0 to 15% below the measured edge of absorption, by our tests.", "With spin–orbit coupling a gap in r²SCAN is usually too narrow, so it needn't be nearer the real one than the gap without."], "caution": "The crystal's structure or ground state is in some doubt; see the notes after the results.", "structure": {"cell": {"a": 6.211, "c": 19.904}, "sites": [["Y", "2a", 0, 0, 0], ["Ta", "2c", "1/3", "2/3", 0], ["Ta", "12l", 0.0268, 0.3334, 0.1557], ["O", "4g", 0, 0, 0.1312], ["O", "4h", "1/3", "2/3", 0.1663], ["O", "6k", 0.0447, 0.2899, 0.25], ["O", "12l", 0.0965, 0.378, 0.0559], ["O", "12l", 0.4205, 0.087, 0.6533]], "relaxed_in": "r²SCAN", "starting_structure": "a calculated one from the Materials Project"}, "values": {"electronic_permittivity": 4.68, "refractive_index": 2.16, "principal_refractive_indices": [2.145, 2.145, 2.197], "birefringence": 0.052, "reflectance_below_the_gap": 0.135, "electronic_polarisability_Å3_per_formula_unit": 43.7, "electronic_permittivity_tensor": [[4.6, 0, 0], [0, 4.6, 0], [0, 0, 4.83]], "born_charges_e": [{"site": "Y", "mean": 4.09, "tensor": [[3.85, 0, 0], [0, 3.85, 0], [0, 0, 4.57]]}, {"site": "Ta1", "mean": 7.11, "tensor": [[6.16, 0, 0], [0, 6.16, 0], [0, 0, 9.0]]}, {"site": "Ta2", "mean": 7.12, "tensor": [[6.66, 0.2, -0.51], [0.22, 7.39, -0.31], [0.1, -0.43, 7.32]]}, {"site": "O1", "mean": -2.79, "tensor": [[-3.27, 0.13, 0], [-0.13, -3.27, 0], [0, 0, -1.82]]}, {"site": "O2", "mean": -2.77, "tensor": [[-3.51, -0.28, 0], [0.28, -3.51, 0], [0, 0, -1.29]]}, {"site": "O3", "mean": -2.81, "tensor": [[-1.12, -0.07, 0], [0.01, -1.27, 0], [0, 0, -6.03]]}, {"site": "O4", "mean": -2.91, "tensor": [[-1.28, -0.31, 0.82], [-0.26, -3.0, 0.85], [0.87, 1.14, -4.47]]}, {"site": "O5", "mean": -2.82, "tensor": [[-4.31, 1.29, -0.09], [1.42, -3.08, -0.03], [0.05, -0.11, -1.06]]}]}, "ground_state": {"method": "r²SCAN", "program": "dft", "energy_above_hull_meV_per_atom": 0, "magnetic_order": "none"}, "notes_on_the_results": {"notes": ["The remaining notes are on the crystal's structure and ground state.", "The ground state's band edges weren't searched for again with spin–orbit coupling, so its gap with that may be too wide."]}, "run_times": {"this_property": ["HSE06 single point (54 atoms, 9 k-points): 61 s on 16 vCPUs (AMD EPYC).", "HSE06 DFPT permittivity and Born charges with their ground state (54 atoms, 9 k-points, further k-points of its own for the field's response): 2.9 min on 32 vCPUs (AMD EPYC).", "Together these used 1.8 vCPU-hours."]}}